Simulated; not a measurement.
{"formula": "Ca10V3O12(PO4)3F2", "space_group": "P-6", "property": "large polarons", "method": {"name": "r²SCAN, by Fröhlich's model and Feynman's solution of it, from the band masses, the Born charges and the vibrations at Γ", "program": "dft", "known_error": "In our tests on six simple semiconductors and halides, the electrons' coupling lay within 20% of the value that follows from measurements in five (listed by Devreese, arXiv:cond-mat/0004497) and was half of it in CuCl (whose measured phonon we took from memory), and holes, edges of d or f bands and compounds of Pb, Bi or Po weren't tested."}, "notes": ["The remaining notes are on the crystal's structure and ground state.", "In our tests on thirteen oxides of pentavalent V, the gap in r²SCAN was from 13% narrower than the measured one to 30% wider, and more often wider."], "values": {"electron_frohlich_coupling": null, "electron_polaron_binding_meV": null, "electron_polaron_mass_m_e": null, "hole_frohlich_coupling": null, "hole_polaron_binding_meV": null, "hole_polaron_mass_m_e": null, "mean_longitudinal_polar_phonon_meV": 55}, "structure": {"cell": {"a": 9.568, "c": 6.893}, "sites": [["Ca", "2g", 0, 0, 0.2507], ["Ca", "2h", "1/3", "2/3", 0.255], ["Ca", "3j", 0.4183, 0.0902, 0], ["Ca", "3k", 0.4203, 0.3217, 0.5], ["V", "3j", 0.0618, 0.6993, 0], ["P", "3k", 0.043, 0.3036, 0.5], ["O", "3j", 0.1826, 0.1577, 0], ["O", "3j", 0.1955, 0.4649, 0], ["O", "3k", 0.0731, 0.8657, 0.5], ["O", "3k", 0.1633, 0.4853, 0.5], ["O", "6l", -0.0023, 0.5746, 0.1947], ["O", "6l", 0.3185, 0.0682, 0.3204], ["F", "1e", "2/3", "1/3", 0], ["F", "1f", "2/3", "1/3", 0.5]], "relaxed_in": "r²SCAN", "starting_structure": "a calculated one from the Materials Project"}, "ground_state": {"method": "r²SCAN", "program": "dft", "energy_above_hull_meV_per_atom": 4, "magnetic_order": "none"}, "notes_on_the_results": {"notes": ["ε∞ is 3.06 and ε₀ is 10.2, and 1/ε∞ − 1/ε₀, as a mean over directions, is 0.227. The longitudinal polar modes that screen most lie between 28 and 134 meV. One mean stands for them only roughly.", "Electrons, at H: their bands are flat in some direction, so they have no mass, and the model doesn't apply.", "Holes, at M: their bands are flat in some direction, so they have no mass, and the model doesn't apply."]}, "run_times": {"this_property": ["r²SCAN DFPT Γ-point phonons, permittivity and Born charges with their ground state (42 atoms, 36 k-points, further k-points of its own for the field's response): 3.7 min on 16 vCPUs (Intel Xeon).", "r²SCAN single point with band energies, 4 runs (42 atoms, 36 k-points): from 18 s (bands at 6 k-points) to 85 s (bands at 71 k-points) on 16 vCPUs (Intel Xeon), summing to 3.6 min.", "r²SCAN single point with band energies (42 atoms, 36 k-points, bands at 1 k-point): 49 s on 4 vCPUs (Intel Xeon).", "Together these used 2.0 vCPU-hours."]}}